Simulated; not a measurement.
{"formula": "NiTi2O5", "space_group": "Cmcm", "property": "phonon spectrum", "method": {"name": "harmonic phonons by finite displacements in r²SCAN+U", "program": "The DFT code for the forces and phonopy 4.13 for the interpolation, with our own scripts for the force constants and sums", "known_error": "In our tests of r²SCAN on magnetic insulators, mostly with a U, the highest optical frequency at Γ, without any longitudinal shift, was typically 1% from the measured one and at worst 35% (17 crystals), and the entropy, which lacks the spins' part, up to 22% too low (4)."}, "notes": ["The force constants are from frozen waves at 12 distinct wavevectors, on a superlattice that is at least 15 Å across.", "The LO–TO splitting is from Born charges and ε∞ found by perturbation theory with PBEsol+U, on the crystal as relaxed in PBEsol+U, with a U of 6.2 eV on Ni, so the longitudinal modes and the highest frequency are less sure than the rest.", "The optical frequencies at Γ are without the shift of the longitudinal modes.", "The sums over the modes are given whether or not the crystal survives to each temperature, and leave out anharmonicity, thermal expansion and the spins' part.", "An instability between the calculated wavevectors could be missed, as could a weak one to a uniform strain.", "The Debye temperature is that of a Debye spectrum with the same mean frequency, and can lie far from the usual one, which rests on the sound waves.", "The dispersion's lines are in the reciprocal axes of the conventional cell, and run from Γ up to the wave that doubles the primitive cell. A point with * is interpolated, which is least sure for the lowest branches, and can make a real mode imaginary. At ζ = 0 the longitudinal modes have their shift for that direction.", "Wavevectors q are in the reciprocal axes of the conventional cell. After ≡ comes the shortest equivalent one.", "The remaining notes are on the crystal's structure and ground state.", "In our tests on oxides of divalent Mn or Ni, the gap in r²SCAN with a U was mostly too narrow, by up to 1.8 eV.", "r²SCAN+U can choose the wrong magnetic order, or give one to a crystal that really has none."], "structure": {"cell": {"a": 3.788, "b": 9.613, "c": 9.963}, "sites": [["Ni", "4c", 0, 0.1941, 0.25], ["Ti", "8f", 0, 0.1354, 0.5678], ["O", "4c", 0, 0.7758, 0.25], ["O", "8f", 0, 0.0467, 0.1128], ["O", "8f", 0, 0.3153, 0.0624]], "relaxed_in": "r²SCAN+U (U = 2.4 eV on Ni and 1.4 eV on Ti)", "starting_structure": "a calculated one from the Open Quantum Materials Database"}, "values": {"has_imaginary_modes": false, "highest_frequency_cm-1": 874, "optical_frequencies_at_gamma_cm-1": [109, 114, 137, 165, 168, 184, 188, 190, 204, 210, 212, 224, 231, 251, 266, 274, 276, 287, 297, 316, 324, 326, 336, 339, 367, 375, 401, 429, 433, 445, 453, 459, 477, 483, 501, 520, 555, 589, 598, 606, 638, 723, 753, 773, 790], "highest_longitudinal_frequency_at_gamma_cm-1": 873, "frequencies_at_zone_boundary_cm-1": {"q = (0, 0, 1/2)": [66, 66, 68, 68, 129, 129, 156, 156, 188, 188, 196, 196, 207, 207, 236, 236, 262, 262, 282, 282, 308, 308, 320, 320, 337, 337, 380, 380, 394, 394, 419, 419, 463, 463, 488, 488, 494, 494, 577, 577, 599, 599, 636, 636, 755, 755, 782, 782], "q = (1, 0, 0) ≡ (0, 1, 0)": [91, 118, 127, 129, 144, 147, 154, 164, 165, 166, 175, 196, 198, 223, 231, 233, 235, 249, 277, 284, 308, 311, 330, 331, 333, 338, 375, 379, 392, 394, 417, 428, 441, 444, 451, 490, 492, 519, 535, 579, 580, 585, 589, 607, 758, 799, 810, 870], "q = (1, 0, 1/2) ≡ (0, 1, 1/2)": [112, 112, 141, 141, 143, 143, 156, 156, 170, 170, 171, 171, 217, 217, 222, 222, 258, 258, 281, 281, 305, 305, 320, 320, 335, 335, 378, 378, 393, 393, 420, 420, 443, 443, 492, 492, 495, 495, 555, 555, 579, 579, 599, 599, 772, 772, 846, 846], "q = (1/2, 1/2, 0)": [112, 119, 144, 147, 161, 165, 172, 182, 188, 189, 207, 212, 247, 259, 261, 267, 291, 297, 314, 323, 324, 335, 352, 362, 363, 366, 382, 397, 407, 415, 430, 448, 449, 460, 463, 475, 492, 494, 544, 555, 633, 678, 719, 739, 779, 786, 795, 801], "q = (1/2, 1/2, 1/2)": [125, 125, 147, 147, 155, 155, 180, 180, 189, 189, 210, 210, 259, 259, 275, 275, 285, 285, 299, 299, 339, 339, 354, 354, 359, 359, 404, 404, 418, 418, 433, 433, 454, 454, 469, 469, 492, 492, 549, 549, 653, 653, 732, 732, 782, 782, 799, 799]}, "dispersion_cm-1": {"(ζ, 0, 0)": {"ζ = 0": [0, 0, 0, 109, 113, 137, 165, 168, 188, 190, 190, 204, 210, 212, 224, 231, 251, 266, 274, 276, 297, 301, 316, 324, 326, 336, 339, 367, 401, 429, 433, 445, 453, 459, 477, 483, 493, 501, 555, 589, 598, 606, 638, 723, 753, 773, 784, 790], "ζ = 1/2": [119, 122, 143, 146, 170, 170, 174, 179, 187, 191, 206, 206, 243, 256, 258, 274, 294, 294, 307, 311, 322, 339, 352, 357, 373, 375, 397, 404, 413, 418, 421, 424, 450, 451, 458, 482, 491, 505, 544, 556, 633, 679, 719, 740, 779, 785, 795, 800], "ζ = 1": [91, 118, 127, 129, 144, 147, 154, 164, 165, 166, 175, 196, 198, 223, 231, 233, 235, 249, 277, 284, 308, 311, 330, 331, 333, 338, 375, 379, 392, 394, 417, 428, 441, 444, 451, 490, 492, 519, 535, 579, 580, 585, 589, 607, 758, 799, 810, 870]}, "(0, ζ, 0)": {"ζ = 0": [0, 0, 0, 109, 113, 137, 165, 168, 184, 188, 190, 204, 210, 213, 224, 231, 251, 273, 274, 276, 287, 297, 324, 326, 335, 339, 367, 375, 392, 401, 429, 445, 453, 459, 477, 483, 501, 520, 535, 555, 589, 598, 606, 653, 723, 773, 790, 873], "ζ = 1/2": [60, 67, 118, 129, 136, 139, 150, 162, 167, 172, 188, 201, 205, 218, 222, 234, 241, 267, 277, 283, 286, 306, 317, 323, 334, 344, 375, 383, 399, 401, 429, 432, 452, 454, 459, 479, 486, 520, 545, 570, 586, 589, 607, 615, 748, 786, 802, 874], "ζ = 1": [91, 118, 127, 129, 144, 147, 154, 164, 165, 166, 175, 196, 198, 223, 231, 233, 235, 249, 277, 284, 308, 311, 330, 331, 333, 338, 375, 379, 392, 394, 417, 428, 441, 444, 451, 490, 492, 519, 535, 579, 580, 585, 589, 607, 758, 799, 810, 870]}, "(0, 0, ζ)": {"ζ = 0": [0, 0, 0, 109, 114, 137, 165, 168, 184, 188, 190, 204, 210, 212, 224, 240, 266, 274, 276, 287, 297, 313, 316, 324, 336, 339, 367, 375, 396, 401, 429, 433, 445, 453, 477, 483, 501, 520, 552, 589, 598, 606, 625, 638, 752, 753, 773, 790], "ζ = 1/4*": [34, 35, 67, 95, 97, 145, 164, 178, 180, 186, 190, 194, 205, 209, 237, 243, 254, 270, 278, 286, 305, 311, 316, 324, 336, 339, 371, 380, 390, 408, 413, 429, 451, 470, 476, 481, 496, 512, 561, 591, 592, 604, 629, 639, 753, 754, 776, 787], "ζ = 1/2": [66, 66, 68, 68, 129, 129, 156, 156, 188, 188, 196, 196, 207, 207, 236, 236, 262, 262, 282, 282, 308, 308, 320, 320, 337, 337, 380, 380, 394, 394, 419, 419, 463, 463, 488, 488, 494, 494, 577, 577, 599, 599, 636, 636, 755, 755, 782, 782]}}, "density_of_states": {"bin_width_cm-1": 50, "percent_of_modes": [0, 2, 7, 13, 9, 11, 11, 8, 9, 9, 5, 2, 3, 2, 3, 5, 2, 0]}, "mean_frequency_cm-1": 379, "mean_frequency_by_element_cm-1": {"Ni": 210, "Ti": 313, "O": 439}, "debye_temperature_of_the_mean_frequency_K": 727, "widest_gap_cm-1": 0, "zero_point_energy_meV_per_atom": 70.5, "vibrational_free_energy_meV_per_atom": {"50 K": 70, "100 K": 69, "200 K": 62, "298 K": 48, "600 K": -31, "1000 K": -190}, "vibrational_entropy_J_per_K_mol_atoms": {"50 K": 0.6, "100 K": 3.3, "200 K": 10.6, "298 K": 17.2, "600 K": 32.0, "1000 K": 44.1}, "isochoric_heat_capacity_J_per_K_mol_atoms": {"50 K": 1.7, "100 K": 6.7, "200 K": 14.5, "298 K": 18.7, "600 K": 23.0, "1000 K": 24.2}, "isochoric_specific_heat_at_298_K_J_per_g_K": 0.637, "mean_on_site_force_constant_N_per_m": {"Ni": 182, "Ti": 354, "O": 218}, "rms_displacement_along_one_axis_at_298_K_Å": {"Ni": 0.07, "Ti": 0.064, "O": 0.079}, "rms_displacement_along_one_axis_at_0_K_Å": {"Ni": 0.04, "Ti": 0.039, "O": 0.056}, "rms_displacement_by_axis_at_298_K_Å": {"Ni": {"a": 0.072, "b": 0.068, "c": 0.069}, "Ti": {"a": 0.062, "b": 0.064, "c": 0.067}, "O": {"a": 0.087, "b": 0.074, "c": 0.075}}}, "ground_state": {"method": "r²SCAN+U", "program": "dft", "energy_above_hull_meV_per_atom": 34, "magnetic_order": "antiferromagnetic"}, "notes_on_the_results": {"notes": ["The zone's boundary is listed only where a wave doubles the cell. The softest mode there has 44% of its kinetic energy on Ti, 33% on O and 24% on Ni, and moves the atoms mostly along b.", "The spectrum has no gap wider than 6 cm⁻¹.", "The forces are those of its calculated antiferromagnetic order at 0 K."]}, "run_times": {"this_property": ["r²SCAN+U single point (16 atoms, 96 k-points, spin-polarised): 31 s on 4 vCPUs (AMD EPYC).", "r²SCAN+U single point, 65 runs (spin-polarised): from 19 s (16 atoms, 96 k-points) to 74 s (32 atoms, 48 k-points) on 16 vCPUs (AMD EPYC), summing to 47 min.", "r²SCAN+U single point, 77 runs (64 atoms, 24 k-points, spin-polarised): 1.7 to 3.8 min each on 16 vCPUs (Intel Xeon), summing to 3.1 h.", "PBEsol+U single point, 2 runs (16 atoms, spin-polarised): 18 s (48 k-points) and 41 s (240 k-points) on 4 vCPUs (AMD EPYC).", "PBEsol+U relaxation (16 atoms, 48 k-points, spin-polarised, 6 steps): 31 s on 4 vCPUs (AMD EPYC).", "PBEsol+U single point with band energies (16 atoms, 240 k-points, bands at 85 k-points, spin-polarised): 21 s on 16 vCPUs (AMD EPYC).", "PBEsol+U single point with band energies, 2 runs (16 atoms, 240 k-points, spin-polarised): 38 s (bands at 15 k-points) and 42 s (bands at 14 k-points) on 4 vCPUs (AMD EPYC).", "PBEsol+U DFPT permittivity and Born charges with their ground state (16 atoms, 80 k-points, 320-point k-mesh for the field's response in a reduced basis, spin-polarised): 3.3 min on 16 vCPUs (AMD EPYC).", "phonopy, phonon spectrum and thermal properties from given force constants (16 atoms): 7 s on 4 vCPUs (AMD EPYC).", "phonopy, phonon density of states from given force constants (16 atoms): 4 s on 4 vCPUs (AMD EPYC).", "phonopy, phonon dispersion from given force constants (16 atoms): 3 s on 4 vCPUs (AMD EPYC).", "Together these used 64 vCPU-hours."]}}